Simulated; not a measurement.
{"formula": "RbPbBi", "space_group": "Imm2", "property": "electric field gradients and quadrupole couplings", "method": {"name": "r²SCAN+rVV10", "program": "dft", "known_error": "In our tests on 74 crystals, 83 quadrupole couplings of various elements lay typically 10% from the measured ones, and within 25% four times in five, though small ones can be far off."}, "notes": ["The gradients are for atoms at rest. Vzz is the tensor's principal value of largest size. A coupling is the size of eQVzz/h, for the isotope's tabulated quadrupole moment Q (Stone, IAEA, INDC(NDS)-0833, 2021, and for Bi arXiv:2503.19488). A site's number counts its element's sites in the structure's order. The gradients are calculated with harder PAW data than usual, which can change the gradients at elements other than Bi by about a tenth.", "Spin–orbit coupling is left out, which can move the gradients at and beside Pb and Bi. In our tests it moved some heavy elements' by next to nothing, and Bi's in Bi₂Se₃ by over half."], "caution": "Some of these results are doubtful; see the notes after them.", "structure": {"cell": {"a": 6.848, "b": 6.668, "c": 9.793}, "sites": [["Rb", "2a", 0, 0, 0], ["Rb", "2b", 0, 0.5, 0.2478], ["Pb", "4d", 0, 0.2405, 0.6121], ["Bi", "4c", 0.238, 0, 0.3871]], "relaxed_in": "r²SCAN+rVV10", "starting_structure": "a calculated one, made by putting other elements into a structure from the Materials Project or the Crystallography Open Database and relaxing it with the learned potential PET-OMat"}, "values": {"sites": {"Rb1": {"Vzz_1e21_V_per_m2": 1.15, "asymmetry": 0.33, "isotope": "87Rb", "quadrupole_coupling_size_MHz": 3.7, "highest_NQR_line_MHz": 1.88}, "Rb2": {"Vzz_1e21_V_per_m2": -0.66, "asymmetry": 0.53, "isotope": "87Rb", "quadrupole_coupling_size_MHz": 2.14, "highest_NQR_line_MHz": 1.12}, "Pb": {"Vzz_1e21_V_per_m2": -31.0, "asymmetry": 0.48}, "Bi": {"Vzz_1e21_V_per_m2": 59.7, "asymmetry": 0.47, "Vzz_axis": "at 49° to its shortest bond (to Pb)", "isotope": "209Bi", "quadrupole_coupling_size_MHz": 609, "highest_NQR_line_MHz": 99.7}}}, "ground_state": {"method": "r²SCAN+rVV10", "program": "dft", "energy_above_hull_meV_per_atom": 0, "magnetic_order": "none"}, "notes_on_the_results": {"notes": ["By Löwdin's projections, Bi's p orbital along the axis of Vzz holds 0.96 electrons, and the two across it 1.28 each on average. These counts move charge from anions to cations, so they compare only between sites with like neighbours, and to about 0.03 electron. In our tests such counts followed large changes of a gradient, but not always those of about 10%.", "At Rb1, Rb2 and Pb, a coarser mesh of k-points may change the gradient by up to a quarter, or by 0.04 × 10²¹ V/m² where it is small."]}, "run_times": {"this_property": ["r²SCAN+rVV10 single point with electric field gradients, 2 runs (6 atoms, 800 eV cutoff): 59 s (10×10×10 k-mesh) and 2.1 min (12×12×12 k-mesh) on 16 vCPUs (Intel Xeon).", "r²SCAN+rVV10 single point (6 atoms, 384 k-points): 40 s on 4 vCPUs (Intel Xeon).", "Together these used 52 vCPU-minutes."]}}